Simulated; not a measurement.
{"series": "The resistance of grain boundaries in Pt (fcc): the misorientation of the (111) twin, on other planes through [1-10]", "what_changes": "the plane's inclination to (111). A member keeps its usual name, which may be another description of the same boundary.", "about": "These values are gathered from the members' own records, and the series may have further members that aren't given here. A pair of members is compared in the methods that have both. The methods disagree on it if two put it in opposite orders, each by more than any stated margin, and it's otherwise too close to tell if one is within that margin. Signs are counted likewise. A percentage is null where the mean size is within the margin. Agreement between methods doesn't show that they're right.", "quantities": [{"quantity": "the specific resistance at 300 K, in fΩ m²", "methods_and_checks": ["The resistance leaves out the perfect crystals' ballistic one. This method missed its lab check. As a share of what measured polycrystals show for each boundary crossed, which is itself uncertain by up to twofold, the median resistance of clean coincidence boundaries was about 90% in Al, 20% in Cu and 20% in Ni. Against less certain measurements it was about 50% in Au and 80% in Mo. Aluminium's coherent twin resisted 9 times as much as in its one measurement, in each of two programs. Earlier studies by this method missed too, as real boundaries in bulk metals resisted more than the calculated ones."], "members": [{"member": "Σ3 (111)[1-10] symmetric tilt boundary, at 0.0°"}, {"member": "Σ3 (441)/(225)[1-10] asymmetric tilt boundary, at 25.2°"}, {"member": "Σ3 (771)/(113)[1-10] asymmetric tilt boundary, at 29.5°"}, {"member": "Σ3 (110)/(114)[1-10] asymmetric tilt boundary, at 35.3°"}, {"member": "Σ3 (55-1)/(117)[1-10] asymmetric tilt boundary, at 43.3°"}, {"member": "Σ3 (77-5)/(-1 -1 11)[1-10] asymmetric tilt boundary, at 62.1°"}, {"member": "Σ3 (11-1)/(-1-15)[1-10] asymmetric tilt boundary, at 70.5°"}, {"member": "Σ3 (55-7)/(-1-13)[1-10] asymmetric tilt boundary, at 80.0°"}, {"member": "Σ3 (112)[1-10] symmetric tilt boundary, at 90.0°"}]}]}